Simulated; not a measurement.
{"formula": "Sr4SnN4", "space_group": "P-1", "property": "Bader charges", "method": {"name": "r²SCAN, with Bader's analysis of the density", "program": "our DFT code", "known_error": "In our tests on over 100 crystals, our DFT code's and VASP's mean charges of an element differed by 0.01 e in the median, and by about 0.3 e at most, in perchlorates, where our DFT code's match a calculation with all the electrons."}, "notes": ["A Bader charge is not an oxidation state: in a salt it's usually smaller, and in an alloy it also counts how the atoms share the space.", "Our own script averages the atoms' charges, and gives any maximum of the density on a bond between two like atoms of a non-metal or metalloid to those atoms.", "The values leave out spin–orbit coupling."], "values": {"mean_charges_e": {"Sr": 1.43, "Sn": 1.66, "N": -1.84}, "mean_basin_volumes_Å3": {"Sr": 19.1, "Sn": 16.9, "N": 20.2}}, "structure": {"cell": {"a": 6.413, "b": 6.499, "c": 9.521, "alpha": 71.56, "beta": 79.43, "gamma": 67.96}, "sites": [["Sr", "2i", 0.225, 0.4287, 0.327], ["Sr", "2i", 0.2293, 0.9573, 0.1092], ["Sr", "2i", 0.2614, 0.7726, 0.5215], ["Sr", "2i", 0.273, 0.5091, 0.932], ["Sn", "2i", 0.2843, 0.1512, 0.7439], ["N", "2i", 0.0212, 0.2983, 0.8927], ["N", "2i", 0.1005, 0.1709, 0.5759], ["N", "2i", 0.4844, 0.3678, 0.6936], ["N", "2i", 0.4924, 0.8213, 0.8638]], "relaxed_in": "r²SCAN", "starting_structure": "a calculated one from the Materials Project"}, "ground_state": {"method": "r²SCAN", "program": "our DFT code", "energy_above_hull_meV_per_atom": 30, "magnetic_order": "none"}, "notes_on_the_results": {"notes": ["The remaining notes are on the crystal's structure and ground state.", "At its size, the gap in r²SCAN is typically 20 to 40% too narrow, by our tests, and can be under half the real one."]}, "run_times": {"this_property": ["Our DFT code, r²SCAN single point with Bader charges (18 atoms, 120 k-points): 23 s on 16 vCPUs (AMD EPYC)."]}}